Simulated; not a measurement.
{"title": "the first reaction of H• near the Si–Ge back bond of (*Ge)(*GeF)(*Si)SiF, on Si₀.₅Ge₀.₅(100)-(2×1), with one F on each dimer atom, at site 2", "sort": "an etchant's first reaction at a bond", "process": "chemical etching, by neutral molecules or atoms in a vacuum, with no ions, light or solvent", "equation": "the surface + H(g) → H (on its neighbour Ge41), with the surface's Ge36–Ge41 parted", "notation": "A star marks an atom that is bound to the rest of the solid, a dot a dangling bond, and (g) one molecule or atom in the gas.", "surface": "Si₀.₅Ge₀.₅(100)-(2×1), with one F on each dimer atom. It was made from the H-ended face, with F in place of each H.", "molecules": ["H, hydrogen atom"], "method": {"slab": "The slab was cut from the bulk crystal, with 7 atomic layers and an H-capped back. The lowest 2 layers and their H are held. For this record DFT relaxed all but the 32 held atoms of the slab's 80 (Ge₂₈Si₂₈H₁₆F₈), in a periodic cell of 11.07 by 11.07 Å at 90° (1.22 nm²) that is 25 Å high. The cell's sides and the held atoms' places were set beforehand, with our DFT code, another plane-wave PAW code.", "dft": "Plane-wave PAW DFT in VASP 6.6.1, with a cutoff of 500 eV, a 2×2 mesh of k-points shifted from Γ by 0.5 and 0.5 of a step, Gaussian smearing of 0.01 eV and a dipole correction. Each gas is one molecule in a box, at the same cutoff. The PAW datasets are VASP's F_GW_new, Ge_GW, Ge_d, H_GW and Si, whose projectors are applied in real space on slabs. Of an element's two, the one with the d shell as valence is for its atoms in the bonds that the search named, those that leave, those bound to N, O or F before the step, and a gas's. Structures were converged on r²SCAN+rVV10's own forces, to 0.03 eV/Å unless a doubt says otherwise, by our optimiser, in which a learned potential only chooses the next point. Each energy is then a single point from a fresh start, with its total moment held at a whole number. Where a closed shell on a slab had orbitals that polarise easily, or a narrow gap, a start with opposed moments was tried too, and a triplet if that won, if the gap was narrow or, in r²SCAN+rVV10, if one atom had filled and empty levels close together. A molecule with a small gap was tried at other total moments. Other methods began from r²SCAN+rVV10's moments, and on a slab kept an open shell's total. The lowest state is given, and that search can miss a lower one. The values in HSE06-D3(BJ), rev-vdW-DF2 and RPBE are such single points on r²SCAN+rVV10's structures, and not those methods' own minima or saddles. RPBE has no dispersion term, so can put a state that dispersion binds, as it does a large adsorbed molecule, far too high. Short launches in RPBE start each run, seed its spins, and print the charges of r²SCAN+rVV10's orbitals, which they then hold still. Their energies and forces, of which VASP can warn, aren't used. HSE06's exact exchange is on VASP's coarser grid (PRECFOCK = Fast), which by an estimate puts about 1% of such cases off by 0.02 to 0.05 eV, or over 10% of a small value.", "search": "Paths were searched with the potential PET-MAD (PET-MAD-S 1.6, learned from r²SCAN without spin), with D3(BJ) added. From 2 choices of reacting atoms it relaxed 80 poses with the bonds half made, tried to climb from 4 of them to saddles, and drove the bonds from 10 other starts, and found 10 paths, repeats included. The choices were of these sorts: at the reacting atom; at its neighbour. One of the lowest paths was then tried in DFT. A lower path, or another reaction altogether, may exist. Any barrier between the gas and the path's start wasn't searched for in DFT. Beside those counts, a second search from 25 new starts, with another learned potential, offered DFT no further path. Paths that begin after some other reaction were refused.", "clusters": "A value “on a cluster” is the slab's in HSE06-D3(BJ), plus the named method's less HSE06-D3(BJ)'s on H19Ge7Si3, which is cut from each structure around the reacting atoms, with H on its 18 cut bonds. A gas is its own cluster. Those runs are PySCF's, all-electron and scalar-relativistic (X2C), with density fitting and no counterpoise correction. The functionals are in x2c-TZVPPall with added diffuse functions, and the VV10 and rVV10 terms are evaluated on densities that were converged without them. Whatever the cluster leaves out, such as most of a molecule's binding by dispersion, stays the hybrid's. As a test of the cut, the change from r²SCAN+rVV10 to HSE06-D3(BJ) in the reaction energy differs by 0.04 eV between cluster and slab, or 3% of that value. In six steps of deposition, ωB97M-V's values on a cluster lay a mean 0.07 eV (6%) from its values on the whole slab in our DFT code, mostly binding more, and 0.19 eV (25%) for one adsorption.", "zero_point_terms": "They are harmonic, from the vibrations of 6 atoms at and around the reacting bonds, with all the others held. DFT's are from central differences of 0.03 Å, which soften the turning of an X–H, so that a free H₂'s or HF's reads up to about 200i cm⁻¹. "}, "known_errors": ["For five abstractions of H from silanes and germane by H or Br atoms in the gas, whose measured activation energies are 0.03 to 0.22 eV, r²SCAN+rVV10 and HSE06-D3(BJ) gave no barrier, and CCSD(T) on r²SCAN+rVV10's paths was 67% too low, so all missed our mark. The highest step of one atom's removal didn't predict the measured activation energies of eight whole etches of Si and SiO₂, and missed our mark. Three of those, all by halogens or their atoms, had a stage for which no path to a stable product was found, and the other five were off by 0.8 eV on average (about 80%). These checks, and any counts of repeated searches, are from calculations in our DFT code, another code. The quickest 26 of 28 steps that were searched afresh in both codes had the same sort of outcome, though in one a search found only a part of the path. Their r²SCAN+rVV10 barriers and other energies differed by a mean 0.018 eV (under 2%), and by at most 0.05 eV but for two reaction energies (0.13 and 0.28 eV), whose searches probably found different products. The other 2 weren't compared.", "In a random 44 steps with a whole barrier, a harder search from another seed moved that by a mean 0.04 eV (3%), and lowered no highest saddle by over 0.05 eV, but in two it found only a barrier 0.3 or 0.5 eV (5 or 48%) higher. Of eight with a partial or stray path, it lowered one by 1.05 eV (75% of those barriers' mean). Of 11 with no barrier, it gave a saddle in one. ", "Energies are electronic ones, extrapolated to no smearing, with no zero-point, thermal or entropy terms and no spin–orbit coupling. They hold for this slab and coverage, and the slab's size wasn't varied for this case.", "Only this bond was searched, so the etchant may react more easily at another. "], "doubts": ["Semilocal DFT spreads an unpaired electron too widely, which usually lowers a radical's barriers, and can remove them.", "The alloy is one random arrangement, with each layer half Ge and every dimer Si–Ge, whereas Ge gathers at a real face.", "Some of these results are doubtful; see the notes after them."], "reacting_bonds": {"mechanism_searched": "A search for the cleavage of just this bond found no path from the whole etchant and surface. So this one asked only for the radical's binding to either of its atoms, and the equation tells what followed. A further try then did find a path for that cleavage, which has a record of its own.", "how_the_search_began": "at its neighbour", "bonds_to_form": ["Ge41–H81"]}, "outcome": "No barrier was found along this path. DFT followed it downhill to the reacted state. It starts 0.05 eV below the reactants apart, with the gas's nearest atom 2.7 Å from one of the surface's.", "values": [{"quantity": "barrier from the path's start to its end", "definition": "No saddle was found, in r²SCAN+rVV10. The other methods didn't test that.", "eV": {"r²SCAN+rVV10": 0.0}}, {"quantity": "reaction energy", "definition": "The energy of the path's end less that of the reactants apart. It's negative where the step releases energy. The product is the minimum in which this path ends, and may not be the lowest.", "eV": {"r²SCAN+rVV10": -1.09, "HSE06-D3(BJ)": -0.97, "rev-vdW-DF2": -1.25, "RPBE": -1.0, "ωB97M-V on a cluster": -1.05}, "agreement": "The slab's 3 methods with dispersion agree on the sign, and span 0.28 eV, or 26% of r²SCAN+rVV10's value. RPBE, without dispersion, has the same sign as r²SCAN+rVV10.", "zero_point_term_to_add_eV": {"r²SCAN+rVV10": 0.18}}], "states": {"about": "All of these are r²SCAN+rVV10's, unless a key names another method. An atom's number is its place in the cell, and a bonded neighbour is any atom within about 1.3 times the sum of the covalent radii, which at a saddle can be a mere contact. Energies count from the surface before the step, with any arriving gas far away. Stiff vibrations are the harmonic ones above 1300 cm⁻¹, of the atoms around the reacting bonds alone. An atom's moment is that within its Voronoi cell. A slab's gap and edges are those of the whole thin slab at its k-points, surface states and underside included, so they aren't the material's own. Those points omit Γ, so they can overstate even the slab's gap, and serve only to compare states. The dipole is the whole cell's, and is positive where its positive end is on top. Bader's charges are left out where their basins were doubtful, and on a slab with covalent bonds between like atoms, where their signs can mislead. Hirshfeld's are on another scale, and are usually several times smaller. ", "in_order": [{"state": "the surface before the step", "is": "a minimum", "bonded_neighbours_Å": {"Ge41": "Si49 2.39, Ge56 2.44, Ge33 2.44, Ge36 2.45"}, "hirshfeld_charges_e": {"Ge41": -0.01}, "gap_eV": {"r²SCAN+rVV10": 1.41, "HSE06-D3(BJ)": 1.82}, "band_edges_from_the_vacuum_eV": {"r²SCAN+rVV10": {"highest_filled": -7.05, "lowest_empty": -5.64}, "HSE06-D3(BJ)": {"highest_filled": -7.36, "lowest_empty": -5.54}}, "dipole_e_Å": -1.4}, {"state": "the arriving gas", "is": "an atom of H", "bonded_neighbours_Å": {"H81": "none"}, "hirshfeld_charges_e": {"H81": 0.0}, "moments_muB": {"molecule": 1.0, "H81": 1.0}}, {"state": "the path's start", "is": "no minimum, but the point from which DFT's free relaxation began, as the potential's search placed it", "energy_eV": -0.05, "lengths_Å": {"Ge41–H81": 4.07}}, {"state": "the path's end", "is": "a minimum", "energy_eV": -1.09, "lengths_Å": {"Ge41–H81": 1.56}, "stiff_vibrations_per_cm": [1957], "bonded_neighbours_Å": {"Ge41": "H81 1.56, Si49 2.41, Ge56 2.45, Ge33 2.49", "H81": "Ge41 1.56"}, "hirshfeld_charges_e": {"Ge41": 0.04, "H81": -0.04}, "moments_muB": {"cell": 1.0, "Ge36": 0.49}, "gap_eV": {"r²SCAN+rVV10": 0.62, "HSE06-D3(BJ)": 0.93}, "dipole_e_Å": -1.43, "other_bonds_since_the_reactants": "Ge36–Ge41 parted"}]}, "structures": {"about": "Positions in Å of the reacting groups and the atoms that hold them, with the vacuum along +z. The minima and saddles are r²SCAN+rVV10's. The slab is periodic in its plane, so two bonded atoms may be printed a cell apart.", "the path's start": "Ge33 2.73 5.48 12.61; Ge36 5.54 2.78 12.42; Ge41 4.21 4.11 14.00; Si49 6.06 5.12 15.14; Ge56 3.27 2.15 15.11; H81 3.55 4.74 17.96", "the path's end": "Ge33 2.76 5.46 12.63; Ge36 5.52 2.78 12.41; Ge41 3.85 4.46 14.63; Si49 6.09 5.14 15.21; Ge56 3.25 2.14 15.16; H81 3.03 5.19 15.73"}, "notes_on_the_results": {"doubts": ["By the path's end, Ge36–Ge41 parted too. The search didn't ask for that, and the energies include it."]}, "run_times": ["search for the step's paths with the learned potential PET-MAD and D3(BJ), 2 runs (81 atoms): 181 to 2,626 s each on 16 vCPUs (AMD EPYC, Intel Xeon).", "starts for a second search with the learned potential PET-MAD and D3(BJ), 2 runs (81 atoms): 111 to 141 s each on 8 vCPUs (AMD EPYC).", "searches for saddles and their ends with a learned potential, and not DFT, 2 runs (81 atoms): 54 to 165 s each on one shared H100.", "search for the lowest product with the learned potential PET-MAD and D3(BJ) (81 atoms): 107 s on 16 vCPUs (Intel Xeon).", "single points of a molecule or a capped cluster in HSE06-D3(BJ), ωB97M-V, r²SCAN+rVV10, in a triple-zeta basis, in PySCF, 4 runs (25 to 29 atoms): 356 to 1,384 s each on 16 vCPUs (AMD EPYC, Intel Xeon).", "single points of a molecule or a capped cluster in HSE06-D3(BJ), ωB97M-V, r²SCAN+rVV10, in a triple-zeta basis, in PySCF (1 atoms): 7 s on 8 vCPUs (Intel Xeon).", "search for open lines to the bond with the learned potential PET-MAD and D3(BJ) (81 atoms): 198 s on 16 vCPUs (AMD EPYC).", "first guesses at the step's saddles with the learned potential PET-MAD and D3(BJ) (81 atoms): 138 s on 16 vCPUs (AMD EPYC).", "relaxations with a learned potential, and not DFT (81 atoms): 7 s on one shared H100.", "checks of the proposed structures with the learned potential PET-MAD and D3(BJ) (81 atoms): 16 s on 8 vCPUs (AMD EPYC).", "search for an intact product with the learned potential PET-MAD and D3(BJ) (81 atoms): 305 s on 16 vCPUs (AMD EPYC)."]}